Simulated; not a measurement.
{"formula": "Au2RuF8", "space_group": "P-1", "property": "altermagnetism and spin splitting", "method": {"name": "r²SCAN+rVV10", "program": "dft", "known_error": "Its classing of a given order agreed with a second analysis for all 137 antiferromagnets in our tests, so it is as sure as the calculated order and structure."}, "notes": ["These values belong to the calculated collinear order, which may well not be the real one, and another order would have others.", "The values leave out spin–orbit coupling.", "The remaining notes are on the crystal's structure and ground state.", "Without a U, r²SCAN+rVV10 can turn an insulating oxide or halide with moments into a metal.", "The magnetic orders were compared without spin–orbit coupling, which is strong on Ru, and can change which is lowest.", "r²SCAN+rVV10 can give a metal moments that are too large, or that the real one lacks, and can choose the wrong order."], "caution": "The crystal's structure or ground state is in some doubt; see the notes after the results.", "values": {"is_altermagnet": false, "largest_spin_moment_within_a_sphere_μB": 1.44}, "structure": {"cell": {"a": 5.43, "b": 6.144, "c": 5.459, "alpha": 98.36, "beta": 67.56, "gamma": 110.95}, "sites": [["Au", "2i", 0.2384, 0.5901, 0.5324], ["Ru", "1a", 0, 0, 0], ["F", "2i", 0.171, 0.9025, 0.6408], ["F", "2i", 0.2913, 0.2862, 0.941], ["F", "2i", 0.2026, 0.8658, 0.1029], ["F", "2i", 0.3446, 0.3051, 0.4172]], "relaxed_in": "r²SCAN+rVV10", "starting_structure": "a calculated one from the Alexandria database"}, "ground_state": {"method": "r²SCAN+rVV10", "program": "dft", "energy_above_hull_meV_per_atom": 47, "magnetic_order": "antiferromagnetic"}, "notes_on_the_results": {"notes": ["In the calculated order, spins are opposed in all of the Ru–Ru pairs at 5.43 Å and in all at 5.46 Å. The real crystal's pattern can be another.", "It isn't an altermagnet, since a translation takes one spin's atoms to the other's, which makes the two spins' bands the same at every k-point. None of the orders that were searched is one.", "The remaining notes are on the crystal's structure and ground state.", "The crystal's relaxation moved far from the starting structure.", "Spin–orbit coupling takes the ground state's density of states at the Fermi level from 0.12 to 0.16 per eV per atom."]}}